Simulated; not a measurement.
{"formula": "Li3CmS3", "space_group": "R-3", "property": "refractive index and optical absorption", "method": {"name": "r²SCAN by independent particles, moved to HSE06's gap, without excitons, local fields, phonons or spin–orbit coupling", "program": "dft", "known_error": "We have no test on magnets, and in our tests on 54 other crystals with direct gaps over 1.2 eV, it missed the refractive index measured below the gap by 3% on average."}, "notes": ["In a magnet one shift for all transitions is crude, and those within an ion's own shell, which colour many such crystals, are missing. If p, d or f levels of Cm form a band edge, spin–orbit coupling mixes them, which can brighten a weak or forbidden transition, though not one that parity forbids. r²SCAN misplaces the f levels of Cm, so the transitions from or to them are unreliable.", "Spin–orbit coupling, which is left out, narrows the band gap by an estimated 0.33 eV, and may move the onsets by as much.", "The onsets share the error of HSE06's gap. We have no test on such magnets, and in our tests on four magnetic dioxides of actinides HSE06 missed the measured gap by 0.3 eV on average.", "The remaining notes are on the crystal's structure and ground state.", "Nearly all the compounds of Cm from which the hull is built are copies of like elements' compounds, so a missing competing phase is likelier than usual.", "The gap in r²SCAN is typically 20 to 30% too narrow, by our tests.", "With spin–orbit coupling a gap in r²SCAN is usually too narrow, so it needn't be nearer the real one than the gap without.", "r²SCAN can choose the wrong magnetic order, or give one to a crystal that really has none."], "structure": {"cell": {"a": 7.04, "c": 19.613}, "sites": [["Li", "18f", 0.0101, 0.3062, 0.1223], ["Cm", "6c", 0, 0, 0.3335], ["S", "18f", 0.0041, 0.3641, 0.915]], "relaxed_in": "r²SCAN", "starting_structure": "a guess, made by putting other elements into another crystal's structure, with its cell estimated from like compounds, by learned potentials and a fit to DFT's volumes"}, "values": {"refractive_index_at_long_wavelengths": 2.14, "electronic_permittivity": 4.58, "refractive_index_at_589_nm": 2.22, "refractive_index_at_589_nm_by_polarisation": {"across c": 2.22, "along c": 2.23}, "birefringence_at_long_wavelengths": 0.015, "birefringence_at_589_nm": 0.016, "abbe_number": 19, "onset_of_direct_absorption_at_1_per_μm_eV": 4.23, "onset_above_band_gap_eV": 0.29, "onset_of_direct_absorption_at_10_per_μm_eV": 4.32, "direct_absorption_at_589_nm_per_μm": 0, "efficiency_of_an_ideal_solar_cell_0.5_μm_thick_by_direct_absorption_percent": 0.0}, "ground_state": {"method": "r²SCAN", "program": "dft", "energy_above_hull_meV_per_atom": 12, "magnetic_order": "antiferromagnetic"}, "notes_on_the_results": {"notes": ["Every transition is moved up by 0.91 eV, which makes the least direct gap 4.22 eV, as in HSE06. The band gap in HSE06 is 3.94 eV, and without phonons nothing is absorbed between the two.", "The transition across r²SCAN's least direct gap, at Γ, is weak: its Kane energy 2|p|²/m is 0.23 eV, as a mean over polarisations (0.00 across c and 0.70 along c). That is summed over the 2 transitions within about 0.03 eV of the lowest. The first transition at that point whose mean Kane energy is 1 eV or more lies 1.01 eV higher.", "The polarisations' onsets lie close together: their spread, from where one reaches 1 per μm to where all do, is 0.03 eV.", "Up to 11 eV, the mean ε₂, smoothed by 0.1 eV, has peaks of 6.2 at 5.5 eV and 7.2 at 7.6 eV."]}, "run_times": {"this_property": ["HSE06 single point with band energies, 2 runs (14 atoms, 25 k-points, spin-polarised): 2.1 min (bands at 1 k-point) and 2.8 min (bands at 3 k-points) on 16 vCPUs (Intel Xeon).", "r²SCAN single point with independent-particle optics, 2 runs (14 atoms, 162 k-points, spin-polarised): 55 s (1 k-point for the optics, 50 empty bands) and 14 min (79 empty bands, k·p interpolation between the k-points) on 16 vCPUs (Intel Xeon).", "Together these used 5.2 vCPU-hours."]}}